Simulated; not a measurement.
{"formula": "WMoSe2S2", "space_group": "P-6m2", "property": "point defect", "of": {"defect": "F on S's site"}, "method": {"name": "HSE06 supercell at one k-point, with the atoms held where r²SCAN+rVV10 left them after a search in PBEsol, and corrected for its size", "program": "VASP 6.6.1, with our DFT code for the band gap and the permittivities, and pydefect 0.10.1 for the correction"}, "notes": ["Charges from +1 to −1 were calculated, in a supercell of 54 atoms whose images lie 9.7 Å apart. There, at one mean-value k-point, away from Γ, VASP relaxed nine defect structures with PBEsol, and then, with r²SCAN+rVV10, the best at each charge that the defect held. A relaxation stops, often at its first step in the second functional, once it is predicted to gain under 4 meV more in the first or 8 meV in the second, and that gain is counted. One that runs out of steps may have up to 50 meV left. The size correction (after Kumagai and Oba) uses a static permittivity of 6.1 to 14.9 by axis.", "Only the nearest neighbours are listed, so longer bonds may be left out."], "caution": "Some of these results are doubtful; see the notes after them.", "structure": {"cell": {"a": 3.232, "c": 12.814}, "sites": [["W", "1a", 0, 0, 0], ["Mo", "1d", "1/3", "2/3", 0.5], ["Se", "2g", 0, 0, 0.3687], ["S", "2h", "1/3", "2/3", 0.1204]], "relaxed_in": "r²SCAN+rVV10", "starting_structure": "a calculated one from the Alexandria database"}, "values": {"host_band_gap_eV": 1.25, "stable_charges": [1, 0], "transition_levels": [{"charges": "+1/0", "above_valence_band_eV": 0.37, "below_conduction_band_eV": 0.89}]}, "ground_state": {"method": "r²SCAN+rVV10", "program": "our DFT code", "energy_above_hull_meV_per_atom": 13, "magnetic_order": "none"}, "notes_on_the_results": {"notes": ["VASP then ran HSE06 on three of the defect's structures and on the perfect cell, with the atoms held. Those are the states that were stable in r²SCAN or might become so, and the hybrid hasn't tested any other charge. The valence-band top is the perfect cell's highest level, moved by r²SCAN's step from its k-point to the true top, and the gap of 1.3 eV is HSE06's by our DFT code. These values leave out spin–orbit coupling, which narrows the ground state's gap by 0.04 eV.", "As the Fermi level rises through the gap, the defect's charge goes from +1 to 0. (+1/0) lies 0.37 eV above the valence-band top and 0.89 eV below the conduction-band bottom. No negative state was found to be stable in the gap (though the crossing (0/−1) lies only 0.13 eV inside the conduction band).", "Counting from the valence-band top, the study from r²SCAN+rVV10's energies, in the same gap, has (+1/0) at 0.46 eV.", "At a charge of +1, it has 3 W at 2.23 to 2.26 Å, where S had 3 W at 2.42 Å, and lies 0.3 Å off the site. At a charge of 0, with one unpaired electron and 78% of the atoms' spin on one W, it has 2 W at 2.16 Å, where S had 3 W at 2.42 Å (of which 1 W is now 2.82 Å away), and lies 0.4 Å off the site.", "Not every starting structure settled in the search for a distortion that traps an electron at a charge of +1, so a lower state at a charge of 0 may have been missed.", "The remaining notes are on the crystal's structure and ground state.", "At its size, the gap in r²SCAN+rVV10 is typically 20 to 40% too narrow, by our tests, and can be under half the real one."], "on_the_method": {"known_error": "Twenty donors' levels were 0.13 eV from measured ones on average, but the eight deeper than 0.1 eV were 0.3 off and the worst 1.2."}}, "run_times": {"this_property": ["Our DFT code, r²SCAN single point, 2 runs (6 atoms): 3 s (98 k-points) and 6 s (432 k-points) on 4 vCPUs (AMD EPYC).", "Our DFT code, r²SCAN single point with band energies, 3 runs (6 atoms): from 6 s (300 k-points, bands at 12 k-points) to 20 s (300 k-points, bands at 124 k-points) on 4 vCPUs, summing to 35 s.", "Our DFT code, HSE06 single point with band energies (6 atoms, 243 k-points, bands at 2 k-points): 54 s on 16 vCPUs (Intel Xeon).", "Our DFT code, HSE06 single point (6 atoms, 243 k-points): 59 s on 16 vCPUs (AMD EPYC).", "Our DFT code, r²SCAN DFPT Γ-point phonons, permittivity and Born charges with their ground state (6 atoms, 300 k-points, further k-points of its own for the field's response): 19 s on 16 vCPUs (AMD EPYC).", "pydefect, finite-size charge corrections, 10 runs: 2 to 3 s each on 4 vCPUs, summing to 24 s.", "Its runs, timed or not, include those on the perfect crystal, and the semilocal search for the defect's structures."]}}